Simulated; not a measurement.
{"formula": "Hg2CdS3", "space_group": "Cc", "property": "spin–orbit splittings at the band edges", "method": {"name": "r²SCAN with spin–orbit coupling", "program": "dft", "known_error": "In our tests on 11 semiconductors with no atom heavier than tellurium, r²SCAN's split-off energies were typically 5% under the measured ones (in Carrier and Wei, arXiv:cond-mat/0403409), while its gaps are usually too narrow, and its spin splittings have had only one test against measurement (Sakano et al., arXiv:1205.3005)."}, "notes": ["The bands, and so the gap, were made self-consistent with spin–orbit coupling, with no atom moved."], "caution": "Some of these results are doubtful; see the notes after them.", "values": {"r²SCAN_gap_without_the_coupling_eV": 0.37, "r²SCAN_gap_with_the_coupling_eV": 0.33, "valence_top_at": "Γ", "conduction_bottom_at": "Γ", "valence_split_off_energy_eV": 0.062, "valence_spin_splitting_meV": 0, "valence_spin_splitting_coefficient_α_eV_Å": 0.08, "conduction_spin_splitting_meV": 0, "conduction_spin_splitting_coefficient_α_eV_Å": 0.06}, "structure": {"cell": {"a": 7.199, "b": 12.469, "c": 7.206, "beta": 109.51}, "sites": [["Hg", "4a", 0.0002, 0.083, 0.0013], ["Hg", "4a", 0.0004, 0.2508, 0.5005], ["Cd", "4a", 0.0012, 0.4165, 0.0018], ["S", "4a", 0.1242, 0.2509, 0.8765], ["S", "4a", 0.1239, 0.4183, 0.3742], ["S", "4a", 0.1278, 0.0838, 0.3771]], "relaxed_in": "r²SCAN+rVV10", "starting_structure": "a calculated one from the Alexandria database"}, "ground_state": {"method": "r²SCAN+rVV10", "program": "dft", "energy_above_hull_meV_per_atom": 32, "magnetic_order": "none"}, "notes_on_the_results": {"notes": ["r²SCAN's gap with the coupling, 0.33 eV, is well under HSE06's with spin–orbit coupling, 0.94, which can make the spin splittings many times too large.", "Without the coupling, the valence edge at Γ has three levels within 5.0 meV. With it, the second pair of levels there lies 60 meV lower than the first, and the third 65 meV lower. That fits one threefold level which the crystal field has split, with a split-off energy of 62 meV, though the levels' orbitals weren't examined. The coupling has the reverse of its sign in p orbitals, so papers often give this energy a minus sign.", "Without the coupling, the conduction edge isn't a threefold level that lies clear of the other bands, so it gets no split-off energy.", "Spins at the valence edge: the band's two branches lie within 1 meV of each other. Near Γ they part by 2αk, with a linear coefficient α of 0.08 eV Å across [2 0 3] and next to nothing along it. The spins circle round the point at right angles to k, in Rashba's pattern. Their component along any one axis makes up at most 51% of their squared length, with each direction of k weighted by its splitting squared. Rashba's pattern makes up 95% of the spins' squared length, with the same weights.", "Spins at the conduction edge: the band's two branches lie within 1 meV of each other. Near Γ they part by 2αk, with a linear coefficient α of 0.06 eV Å along [0 1 0], under 0.05 roughly along [1 0 −3], and next to nothing at right angles to both. The spins mix Rashba's pattern with Dresselhaus's. Their component along any one axis makes up at most 67% of their squared length, with each direction of k weighted by its splitting squared. Rashba's pattern makes up 59% of the spins' squared length, with the same weights.", "The remaining notes are on the crystal's structure and ground state.", "In r²SCAN+rVV10, a gap as narrow as this crystal's is often half the real one, or less."]}, "run_times": {"this_property": ["r²SCAN single point, 2 runs (12 atoms): 16 s (36 k-points) and 39 s (135 k-points) on 4 vCPUs (AMD EPYC).", "r²SCAN single point with band energies (12 atoms, 100 k-points, bands at 150 k-points): 21 s on 16 vCPUs (AMD EPYC).", "r²SCAN single point with band energies (12 atoms, 100 k-points, bands at 5 k-points): 31 s on 4 vCPUs (AMD EPYC).", "r²SCAN+SOC single point with band energies (12 atoms, 60 k-points, with a search for the band edges over many further k-points): 52 s on 16 vCPUs (AMD EPYC).", "Together these used 25 vCPU-minutes."]}}